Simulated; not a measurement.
{"formula": "NiAsO4·H2O", "space_group": "C2/c", "property": "Bader charges", "method": {"name": "r²SCAN+U (U = 2.4 eV on Ni), with Bader's analysis of the density", "program": "our DFT code", "known_error": "In our tests on over 100 crystals, our DFT code's and VASP's mean charges of an element differed by 0.01 e in the median, and by about 0.3 e at most, in perchlorates, where our DFT code's match a calculation with all the electrons."}, "notes": ["Sites are numbered by element in the order of the structure's list, and are given only where an element's atoms differ by 0.05 e or more.", "A Bader charge is not an oxidation state: in a salt it's usually smaller, and in an alloy it also counts how the atoms share the space.", "Our own script averages the atoms' charges, and gives any maximum of the density on a bond between two like atoms of a non-metal or metalloid to those atoms.", "The remaining notes are on the crystal's structure and ground state.", "In our tests on oxides, the gap in r²SCAN with a U missed measured ones by 0.5 eV on average, and was about as often too wide as too narrow.", "r²SCAN+U can choose the wrong magnetic order, or give one to a crystal that really has none."], "values": {"mean_charges_e": {"Ni": 1.56, "H": 0.65, "As": 2.84, "O": -1.14}, "charges_of_unlike_sites_e": {"O1": -1.22, "O2": -1.12, "O3": -1.13}, "mean_basin_volumes_Å3": {"Ni": 7.8, "H": 1.5, "As": 7.5, "O": 14.2}}, "structure": {"cell": {"a": 6.831, "b": 7.812, "c": 7.265, "beta": 113.26}, "sites": [["Ni", "4c", 0.25, 0.25, 0], ["H", "8f", 0.0783, 0.0455, 0.6933], ["As", "4e", 0, 0.432, 0.25], ["O", "4e", 0, 0.8778, 0.25], ["O", "8f", 0.0207, 0.3097, 0.0673], ["O", "8f", 0.2271, 0.4511, 0.8518]], "relaxed_in": "r²SCAN+U (U = 2.4 eV on Ni)", "starting_structure": "a calculated one from the Open Quantum Materials Database"}, "ground_state": {"method": "r²SCAN+U", "program": "our DFT code", "energy_above_hull_meV_per_atom": 65, "magnetic_order": "antiferromagnetic"}, "run_times": {"this_property": ["Our DFT code, r²SCAN+U single point with Bader charges (18 atoms, 245 k-points, spin-polarised): 64 s on 16 vCPUs (Intel Xeon)."]}}